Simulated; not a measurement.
{"formula": "ZrPdPb", "space_group": "F-43m", "property": "lattice thermal conductivity", "of": {"temperature_K": 600}, "method": {"name": "the phonons' Boltzmann equation with three-phonon, four-phonon and isotope scattering, and wave-like tunnelling between branches, on forces from r²SCAN", "program": "The DFT code, phono3py 4.13 and FourPhonon 1.3, with our own scripts for the force constants", "known_error": "In our test of r²SCAN near 300 K on 44 crystals that are bonded in three dimensions, it lay typically 13% above single crystals' measured values and 50% above polycrystals', and one in ten was off by a factor of 2."}, "notes": ["The crystal is taken as perfectly ordered, and any mixing of its elements on one kind of site, as in a solid solution, would usually lower the conductivity, and greatly if their masses differ widely.", "The conductivity is a mean over directions, for the perfect lattice as it is at 0 K, whether or not that survives to this temperature.", "The force constants were fitted to the forces in 78 randomly displaced supercells, with Born charges found by perturbation theory with r²SCAN.", "The strongest bonds set the cubic forces' share, which says little of a loosely held atom.", "The carriers' medians are weighted by the heat that each mode carries, and that of the free path needn't be the product of the other two. These medians follow whichever modes still carry the heat, so more scattering can raise them.", "Branches are counted from the lowest at each wavevector.", "The phonons' mesh has 4,913 wavevectors, and a listed mode's share of the heat is that of all its equivalent wavevectors together. The modes nearest Γ also stand for the longer waves that the mesh misses, so their shares, and those of the lowest frequencies, depend on the mesh.", "Tunnelling between branches is in the conductivity, and is left out of the shares of the heat and of the medians.", "The grains' walls are taken to scatter every phonon.", "Wavevectors q are in the reciprocal axes of the conventional cell.", "The vibrations are calculated without spin–orbit coupling, which can shift them with such heavy atoms.", "The remaining notes are on the crystal's structure and ground state.", "Without spin–orbit coupling, the gap in r²SCAN of a compound of Pb, Bi or Po can be far wider than the real one, as it is in PbTe and Bi₂Te₃."], "structure": {"cell": {"a": 6.439}, "sites": [["Zr", "4a", 0, 0, 0], ["Pd", "4c", 0.25, 0.25, 0.25], ["Pb", "4b", 0.5, 0.5, 0.5]], "relaxed_in": "r²SCAN", "starting_structure": "a calculated one, made by putting other elements into a structure from the Materials Project or the Crystallography Open Database and relaxing it with the learned potential PET-OMat"}, "values": {"conductivity_W_per_m_K": 4.8, "isotopically_pure_conductivity_W_per_m_K": 4.8, "conductivity_in_100_nm_grains_W_per_m_K": 2.9, "frequency_below_which_heat_is_carried_in_100_nm_grains_cm-1": {"50%": 61, "90%": 133}, "percent_of_heat_by_the_lowest_three_branches_in_100_nm_grains": 89, "lattice_thermal_diffusivity_mm2_per_s": 2.6, "isochoric_heat_capacity_MJ_per_m3_K": 1.84, "heat_carriers": {"median_free_path_nm": 49, "median_speed_km_per_s": 2.1, "median_lifetime_ps": 16, "percent_of_heat_capacity_that_carries_half_the_heat": 1.1}, "frequency_below_which_heat_is_carried_cm-1": {"50%": 43, "90%": 88}, "percent_of_heat_by_frequency_cm-1": {"0 to 20": 10, "20 to 40": 34, "40 to 60": 20, "60 to 80": 23, "80 to 100": 6, "100 to 120": 0, "120 to 140": 1, "140 to 160": 2, "over 160": 3}, "percent_of_heat_by_branch": {"1": 27, "2": 29, "3": 37, "4": 1, "5": 1, "6": 4, "7 to 9": 1}, "modes_that_carry_the_most_heat": [{"branch": 3, "at": "q = (1/17, 1/17, 1/17)", "equivalent_wavevectors": 8, "frequency_cm-1": 23, "speed_km_per_s": 4.3, "lifetime_ps": 95, "percent_of_heat": 7.0}, {"branch": 3, "at": "q = (2/17, 0, 0)", "equivalent_wavevectors": 6, "frequency_cm-1": 26, "speed_km_per_s": 4.1, "lifetime_ps": 84, "percent_of_heat": 3.9}, {"branch": 3, "at": "q = (2/17, 2/17, 0)", "equivalent_wavevectors": 12, "frequency_cm-1": 37, "speed_km_per_s": 4.1, "lifetime_ps": 43, "percent_of_heat": 3.3}, {"branch": 3, "at": "q = (3/17, 1/17, 1/17)", "equivalent_wavevectors": 24, "frequency_cm-1": 43, "speed_km_per_s": 4.0, "lifetime_ps": 24, "percent_of_heat": 3.2}, {"branch": 2, "at": "q = (1/17, 1/17, 1/17)", "equivalent_wavevectors": 8, "frequency_cm-1": 12, "speed_km_per_s": 2.2, "lifetime_ps": 160, "percent_of_heat": 3.0}, {"branch": 1, "at": "q = (1/17, 1/17, 1/17)", "equivalent_wavevectors": 8, "frequency_cm-1": 12, "speed_km_per_s": 2.2, "lifetime_ps": 160, "percent_of_heat": 3.0}, {"branch": 1, "at": "q = (3/17, 1/17, 1/17)", "equivalent_wavevectors": 24, "frequency_cm-1": 22, "speed_km_per_s": 2.2, "lifetime_ps": 57, "percent_of_heat": 2.3}, {"branch": 3, "at": "q = (5/17, 3/17, 1/17)", "equivalent_wavevectors": 48, "frequency_cm-1": 72, "speed_km_per_s": 3.3, "lifetime_ps": 13, "percent_of_heat": 2.1}], "heat_capacity_weighted_anharmonic_linewidth_percent_of_frequency": 1.3, "cubic_forces_at_classical_thermal_displacements_percent_of_harmonic": 21, "four_phonon_percent_of_heat_carrying_phonons_scattering": 8, "tunnelling_percent_of_conductivity": 1}, "ground_state": {"method": "r²SCAN", "program": "dft", "energy_above_hull_meV_per_atom": 0, "magnetic_order": "none"}, "notes_on_the_results": {"notes": ["The conductivity would be 10% higher without four-phonon scattering, and 3% lower in the relaxation-time approximation.", "Our own correction for the longest sound waves, which phono3py's mesh samples poorly, gives 10% of the conductivity.", "By the fitted force constants, the lowest optical mode at Γ is 146 cm⁻¹, with 48% of its kinetic energy on Pb, 35% on Zr and 18% on Pd; and the lowest mode of the waves that double the cell, at L, is 72 cm⁻¹, moving the atoms mostly across the wavevector, with 61% of its kinetic energy on Pb and 31% on Pd. A mode can be low because its atoms are heavy, so these shares needn't show which atom is held most loosely.", "A separate calculation of its harmonic spectrum, by frozen waves, found no imaginary mode at its own wavevectors."]}, "run_times": {"this_property": ["Drawing of randomly displaced supercells: 1 s on 4 vCPUs (Intel Xeon).", "r²SCAN single point, 82 runs: from 10 s (27 atoms, 36 k-points) to 2.0 min (30 atoms, 80 k-points) on 16 vCPUs, summing to 42 min.", "r²SCAN DFPT permittivity and Born charges with their ground state (3 atoms, 7×7×7 k-mesh, further k-points of its own for the field's response): 24 s on 4 vCPUs (Intel Xeon).", "phono3py and FourPhonon, phonon Boltzmann transport with three-phonon scattering and randomly sampled four-phonon processes, after a fit of force constants to given forces (3 atoms, 4,913 three-phonon q-points): 74 s on 16 vCPUs (Intel Xeon).", "Together these used 11 vCPU-hours."]}}